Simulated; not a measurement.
{"formula": "BaYAlTe4", "space_group": "P2_1/m", "property": "refractive index and optical absorption", "method": {"name": "r²SCAN+rVV10 by independent particles, moved to HSE06's gap, without excitons, local fields, phonons or spin–orbit coupling", "program": "dft", "known_error": "In our tests on 54 crystals with direct gaps over 1.2 eV, it missed the refractive index measured below the gap by 3% on average, while Abbe numbers were about a quarter too high, and absorption near the edge was often only half the measured."}, "notes": ["If p, d or f levels of Te form a band edge, spin–orbit coupling mixes them, which can brighten a weak or forbidden transition, though not one that parity forbids, and can shrink the spread between polarisations.", "The onsets share the error of HSE06's gap. In our tests on 150 semiconductors to which it gave 1 to 4 eV, HSE06 missed the measured gap by 0.3 eV on average, and was up to about 1 eV too narrow in ionic ones.", "Coordinates of k are in the reciprocal axes of the conventional cell.", "The remaining notes are on the crystal's structure and ground state.", "Without spin–orbit coupling, a narrow gap in r²SCAN+rVV10 of a compound of Sb, Te, Hg or Tl can be too wide as well as too narrow.", "With spin–orbit coupling a gap in r²SCAN+rVV10 is usually too narrow, so it needn't be nearer the real one than the gap without."], "caution": "Some of these results are doubtful; see the notes after them.", "values": {"refractive_index_at_long_wavelengths": 2.71, "electronic_permittivity": 7.37, "refractive_index_at_589_nm": 3.05, "refractive_index_at_589_nm_by_polarisation": {"at 40° from c": 2.98, "at 23° from a": 3.09, "along b": 3.09}, "birefringence_at_long_wavelengths": 0.063, "birefringence_at_589_nm": 0.111, "abbe_number": null, "onset_of_direct_absorption_at_1_per_μm_eV": 2.36, "onset_above_band_gap_eV": 0.96, "onset_of_direct_absorption_at_10_per_μm_eV": 2.88, "direct_absorption_at_589_nm_per_μm": 0.24, "efficiency_of_an_ideal_solar_cell_0.5_μm_thick_by_direct_absorption_percent": 10.1}, "structure": {"cell": {"a": 7.229, "b": 7.581, "c": 9.169, "beta": 107.55}, "sites": [["Ba", "2e", 0.2245, 0.25, 0.0531], ["Y", "2e", 0.2327, 0.25, 0.5579], ["Al", "2e", 0.769, 0.25, 0.6752], ["Te", "2e", 0.5482, 0.25, 0.3995], ["Te", "2e", 0.5771, 0.25, 0.8703], ["Te", "4f", 0.0157, 0.5101, 0.7204]], "relaxed_in": "r²SCAN+rVV10", "starting_structure": "a calculated one from the Alexandria database"}, "ground_state": {"method": "r²SCAN+rVV10", "program": "dft", "energy_above_hull_meV_per_atom": 90, "magnetic_order": "none"}, "notes_on_the_results": {"notes": ["Every transition is moved up by 0.32 eV, which makes the least direct gap 1.71 eV, as in HSE06. The band gap in HSE06 is 1.40 eV, and without phonons nothing is absorbed between the two.", "The transition across r²SCAN+rVV10's least direct gap, at the zone-boundary point k = (0.5, 0, 0), is forbidden or nearly so: its Kane energy 2|p|²/m is under 0.01 eV. The first transition at that point whose mean Kane energy is 1 eV or more lies 0.94 eV higher.", "Direct absorption that is under 1 per μm, but can still matter in a thick piece, begins at the least direct gap of 1.71 eV.", "Some polarisation reaches 1 per μm at 2.24 eV, and at 2.66 eV all of them do, a spread of 0.42 eV. The first polarisation lies along b and the last perpendicular to the ab plane, 90° apart.", "Up to 9 eV, the mean ε₂, smoothed by 0.1 eV, has a peak of 12 at 4.6 eV.", "Light of 589 nm lies above the direct gap, so the index there is the real part of a complex one, which we haven't tested and which can change fast with the wavelength. The mean index rises by 0.3413 from 656 to 486 nm, for an Abbe number of 6.0, which doesn't count, since the crystal absorbs at or near those wavelengths.", "Sunlight (AM1.5G) offers 33.1 mA/cm² above the band gap of 1.40 eV, of which a film 500 nm thick on a mirror, with no reflection at its front, absorbs 10.2 by direct transitions. With only the radiative loss of a perfect absorber with that gap, a film's efficiency would be 10.1%. With so indirect a gap a real film also absorbs with a phonon's help, as silicon does, and could be far more efficient.", "Spin–orbit coupling, which is left out, narrows the least direct gap by 0.05 eV, and may move the onsets by as much."]}, "run_times": {"this_property": ["HSE06 single point with band energies, 2 runs (14 atoms, 30 k-points): 17 s (bands at 1 k-point) and 24 s (bands at 3 k-points) on 32 vCPUs (AMD EPYC).", "r²SCAN+rVV10 single point with independent-particle optics (14 atoms, 36 k-points, 190 bands, k·p interpolation between the k-points): 1.7 min on 4 vCPUs (AMD EPYC).", "r²SCAN+rVV10 single point with independent-particle optics (14 atoms, 36 k-points, 1 k-point for the optics, 44 empty bands): 54 s on 4 vCPUs (AMD EPYC).", "Together these used 32 vCPU-minutes."]}}